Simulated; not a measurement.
{"formula": "Pr3Si6N11", "space_group": "P4bm", "property": "electronic permittivity and Born charges", "method": {"name": "HSE06 perturbation theory, with the ions held, on the structure from r²SCAN", "program": "our DFT code", "known_error": "In our tests of HSE06 on 19 crystals without moments, the electronic permittivity was typically 2% from the measured one, and at worst 35% too low, but no tested crystal had 4f in the core."}, "notes": ["The indices and the reflectance, at normal incidence, hold well below the gap and above the vibrations, and the polarisability is by Clausius and Mossotti's relation. A single permittivity is a mean over directions, and the single index and the reflectance follow from the mean electronic permittivity. The principal indices are listed lowest first, and the birefringence is their spread.", "Tensors have x along a and y in the plane of a and b, and a Born tensor is that of the atom at its site's listed position, with a row for each direction of the field. An element's sites are numbered in the structure's order.", "The structure's stability wasn't tested in HSE06.", "The remaining notes are on the crystal's structure and ground state.", "Pr is calculated as trivalent, with its 4f electrons held in the core, so their moment and levels are left out. Its PAW file is pslibrary's, regenerated with an added f projector that was set by agreement with VASP.", "The gap in r²SCAN is usually too narrow, but the 4f levels that are left out, above all Pr's and Tb's, can really lie inside a wide gap, and make the real one narrower still."], "values": {"electronic_permittivity": 4.87, "refractive_index": 2.21, "principal_refractive_indices": [2.162, 2.23, 2.23], "birefringence": 0.067, "reflectance_below_the_gap": 0.142, "electronic_polarisability_Å3_per_formula_unit": 33.6, "electronic_permittivity_tensor": [[4.97, 0, 0], [0, 4.97, 0], [0, 0, 4.68]], "born_charges_e": [{"site": "Pr1", "mean": 3.68, "tensor": [[3.81, -0.02, 0], [0.02, 3.81, 0], [0, 0, 3.42]]}, {"site": "Pr2", "mean": 3.85, "tensor": [[4.15, -0.2, -0.18], [-0.2, 4.15, -0.18], [-0.2, -0.2, 3.25]]}, {"site": "Si1", "mean": 3.29, "tensor": [[3.54, 0.45, 0.09], [0.45, 3.54, 0.09], [0.01, 0.01, 2.81]]}, {"site": "Si2", "mean": 3.21, "tensor": [[3.24, 0.45, 0.06], [0.23, 2.79, -0.34], [0.06, -0.29, 3.61]]}, {"site": "N1", "mean": -3.0, "tensor": [[-3.86, -0.7, 0], [-0.7, -3.86, 0], [0, 0, -1.3]]}, {"site": "N2", "mean": -2.64, "tensor": [[-2.44, 0.51, -0.25], [0.51, -2.44, -0.25], [-0.16, -0.16, -3.05]]}, {"site": "N3", "mean": -2.8, "tensor": [[-2.56, -0.27, 0.1], [-0.21, -2.79, 0.34], [0.03, 0.31, -3.06]]}, {"site": "N4", "mean": -2.83, "tensor": [[-3.41, -0.13, -0.16], [-0.05, -2.5, 0.17], [-0.17, 0.08, -2.58]]}]}, "structure": {"cell": {"a": 10.131, "c": 4.861}, "sites": [["Pr", "2a", 0, 0, 0], ["Pr", "4c", 0.1817, 0.6817, 0.0173], ["Si", "4c", 0.383, 0.883, 0.0502], ["Si", "8d", 0.0788, 0.2093, 0.5404], ["N", "2b", 0.5, 0, 0.0774], ["N", "4c", 0.3464, 0.8464, 0.7046], ["N", "8d", 0.0754, 0.2312, 0.188], ["N", "8d", 0.0797, 0.8211, 0.6489]], "relaxed_in": "r²SCAN", "starting_structure": "a measured one from the Crystallography Open Database"}, "ground_state": {"method": "r²SCAN", "program": "our DFT code", "energy_above_hull_meV_per_atom": 0, "magnetic_order_without_4f_moments": "none"}, "notes_on_the_results": {"notes": ["The field's first k-mesh was too coarse, so HSE06's response is from a finer one."]}, "run_times": {"this_property": ["Our DFT code, HSE06 single point (40 atoms, 4 k-points): 71 s on 16 vCPUs (Intel Xeon).", "Our DFT code, HSE06 DFPT permittivity and Born charges with their ground state (40 atoms, 4 k-points): 7.1 min on 16 vCPUs (Intel Xeon).", "Our DFT code, HSE06 DFPT permittivity and Born charges with their ground state (40 atoms, 45 k-points): 2.8 h on 32 vCPUs (Intel Xeon).", "Our DFT code, r²SCAN DFPT permittivity and Born charges with their ground state, 2 runs (40 atoms): 73 s (4 k-points) and 3.4 min (24 k-points, 96-point k-mesh for the field's response in a reduced basis) on 16 vCPUs.", "Together these used 92 vCPU-hours."]}}